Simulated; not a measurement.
{"formula": "ZrPdZn11", "space_group": "C2/m", "property": "Bader charges", "method": {"name": "r²SCAN, with Bader's analysis of the density", "program": "our DFT code", "known_error": "In our tests on over 100 crystals, our DFT code's and VASP's mean charges of an element differed by 0.01 e in the median, and by about 0.3 e at most, in perchlorates, where our DFT code's match a calculation with all the electrons."}, "notes": ["Sites are numbered by element in the order of the structure's list, and are given only where an element's atoms differ by 0.05 e or more.", "A Bader charge is not an oxidation state: in a salt it's usually smaller, and in an alloy it also counts how the atoms share the space.", "Our own script averages the atoms' charges, and gives any maximum of the density on a bond between two like atoms of a non-metal or metalloid to those atoms.", "Electrons between the atoms, as in an electride, count as an atom's unless the density has a maximum there."], "values": {"mean_charges_e": {"Zr": 1.48, "Pd": -0.86, "Zn": -0.06}, "charges_of_unlike_sites_e": {"Zn1": 0.06, "Zn2": -0.15, "Zn3": -0.1, "Zn4": 0.01}, "mean_basin_volumes_Å3": {"Zr": 16.5, "Pd": 17.7, "Zn": 14.3}}, "structure": {"cell": {"a": 5.072, "b": 12.254, "c": 6.648, "beta": 112.22}, "sites": [["Zr", "2a", 0, 0, 0], ["Pd", "2c", 0, 0, 0.5], ["Zn", "2d", 0, 0.5, 0.5], ["Zn", "4e", 0.25, 0.25, 0], ["Zn", "8j", 0.1017, 0.3938, 0.2106], ["Zn", "8j", 0.1683, 0.175, 0.3506]], "relaxed_in": "r²SCAN", "starting_structure": "a calculated one from the Alexandria database"}, "ground_state": {"method": "r²SCAN", "program": "our DFT code", "energy_above_hull_meV_per_atom": 21, "magnetic_order": "none"}, "run_times": {"this_property": ["Our DFT code, r²SCAN single point with Bader charges (13 atoms, 480 k-points): 20 s on 16 vCPUs (AMD EPYC)."]}}